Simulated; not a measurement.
{"property": "hyperfine couplings of a paramagnetic defect, as ESR and ENDOR would see them", "host": "β-Ga₂O₃", "formula": "Ga2O3", "defect": "Fe on a site of Ga next to Si on a site of Ga", "symbol": "Fe_Ga–Si_Ga", "charge": 0, "spin_S": "2", "method": "HSE06 in the plane-wave PAW program VASP 6.6.1 (a patched build), in a supercell at a fixed spin. The starting structure and the spin came from an earlier search over sites, shapes and spins, in r²SCAN and HSE06 in our DFT code.", "no_result": "Its calculation didn't finish. So it has no couplings here, which says nothing of the real defect's.", "run_times": ["an HSE06 relaxation and hyperfine couplings in VASP, with no result as it passed its time limit: 60,004 s on 32 vCPUs (AMD EPYC)."]}